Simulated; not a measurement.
{"formula": "Fe3(PO4)2·8H2O", "space_group": "C2/m", "property": "phonon spectrum", "method": {"name": "harmonic phonons by finite displacements in r²SCAN+U+rVV10", "program": "The DFT code for the forces and phonopy 4.13 for the interpolation, with our own scripts for the force constants and sums", "known_error": "In our tests of r²SCAN on magnetic insulators, mostly with a U, the highest optical frequency at Γ, without any longitudinal shift, was typically 1% from the measured one and at worst 35% (17 crystals), and the entropy, which lacks the spins' part, up to 22% too low (4)."}, "notes": ["The force constants are from frozen waves at 6 distinct wavevectors, on a superlattice that is at least 9 Å across.", "Its magnetic state has less symmetry than its space group, as has any distortion that comes with it, which can split modes, and where it makes two kinds of one named point, the softer is listed.", "The LO–TO splitting is from Born charges and ε∞ found by perturbation theory with PBEsol+U, on the crystal as relaxed in PBEsol+U, with a U of 3.5 eV on Fe, so the longitudinal modes and the highest frequency are less sure than the rest.", "The optical frequencies at Γ are without the shift of the longitudinal modes.", "The sums over the modes are given whether or not the crystal survives to each temperature, and leave out anharmonicity, thermal expansion and the spins' part.", "The forces are those of its calculated ferrimagnetic order at 0 K.", "An instability between the calculated wavevectors could be missed, as could a weak one to a uniform strain.", "The Debye temperature is that of a Debye spectrum with the same mean frequency, and can lie far from the usual one, which rests on the sound waves.", "The dispersion's lines are in the reciprocal axes of the conventional cell, and run from Γ up to the wave that doubles the primitive cell. A point with * is interpolated, which is least sure for the lowest branches, and can make a real mode imaginary. At ζ = 0 the longitudinal modes have their shift for that direction. On a superlattice under 10 Å across, a low mode with * can be off by half or more, as one was in our test of HfVGe. Only the lowest and the highest modes are listed, and … stands for the rest.", "Wavevectors q are in the reciprocal axes of the conventional cell. After ≡ comes the shortest equivalent one.", "The remaining notes are on the crystal's structure and ground state.", "In our tests on oxides, the gap in r²SCAN with a U missed measured ones by 0.5 eV on average, and was about as often too wide as too narrow.", "r²SCAN+U+rVV10 can choose the wrong magnetic order, or give one to a crystal that really has none."], "caution": "Some of these results are doubtful; see the notes after them.", "structure": {"cell": {"a": 10.027, "b": 13.078, "c": 4.693, "beta": 104.25}, "sites": [["Fe", "2a", 0, 0, 0], ["Fe", "4g", 0, 0.3862, 0], ["H", "8j", 0.0399, 0.2137, 0.2894], ["H", "8j", 0.1295, 0.0845, 0.6343], ["H", "8j", 0.1317, 0.2971, 0.49], ["H", "8j", 0.1905, 0.1318, 0.9463], ["P", "4i", 0.3135, 0, 0.3753], ["O", "4i", 0.1563, 0, 0.3676], ["O", "4i", 0.3919, 0, 0.6985], ["O", "8j", 0.103, 0.1196, 0.7984], ["O", "8j", 0.1045, 0.2695, 0.29], ["O", "8j", 0.157, 0.4014, 0.7803]], "relaxed_in": "r²SCAN+U+rVV10 (U = 2.5 eV on Fe)", "starting_structure": "a measured one from the Crystallography Open Database"}, "values": {"has_imaginary_modes": false, "highest_frequency_cm-1": 3592, "optical_frequencies_at_gamma_cm-1": [85, 112, 119, 132, 135, 140, 149, 156, 160, 162, 163, 173, 174, 188, 192, 194, 199, 204, 214, 215, 216, 234, 234, 236, 244, 249, 258, 258, 264, 268, 280, 292, 296, 298, 309, 311, 324, 325, 348, 352, 356, 369, 432, 458, 463, 468, 523, 544, 545, 551, 559, 559, 564, 598, 604, 630, 631, 638, 657, 668, 680, 683, 695, 743, 762, 765, 812, 830, 846, 846, 864, 878, 880, 889, 928, 951, 955, 967, 974, 1007, 1021, 1047, 1054, 1066, 1599, 1604, 1644, 1657, 1664, 1668, 1687, 1692, 3249, 3255, 3303, 3307, 3308, 3314, 3320, 3326, 3466, 3470, 3471, 3478, 3548, 3551, 3553, 3564], "highest_longitudinal_frequency_at_gamma_cm-1": 3592, "frequencies_at_zone_boundary_cm-1": {"q = (1, 0, 0) ≡ (0, 1, 0)": [51, 59, 75, 91, 94, 110, 126, 133, 133, 146, 158, 163, 165, 174, 175, 178, 182, 187, 193, 195, 202, 202, 216, 222, 230, 240, 241, 245, 248, 255, 258, 260, 270, 284, 290, 291, 297, 300, 334, 336, 337, 349, 357, 359, 365, 427, 460, 462, 470, 531, 537, 545, 548, 554, 565, 573, 602, 622, 624, 626, 641, 648, 667, 681, 726, 730, 745, 769, 784, 818, 819, 837, 847, 868, 880, 891, 904, 927, 947, 954, 970, 983, 1013, 1015, 1054, 1069, 1078, 1600, 1602, 1651, 1652, 1660, 1674, 1684, 1695, 3249, 3266, 3306, 3306, 3308, 3310, 3315, 3350, 3468, 3469, 3472, 3477, 3544, 3554, 3558, 3585], "q = (1/2, 1/2, 0)": [52, 60, 62, 86, 102, 115, 125, 131, 139, 148, 154, 161, 162, 168, 171, 173, 182, 187, 195, 206, 208, 208, 213, 222, 232, 236, 238, 239, 246, 249, 259, 270, 278, 280, 284, 288, 303, 315, 323, 332, 338, 352, 354, 358, 364, 433, 459, 463, 467, 526, 540, 545, 555, 559, 565, 592, 600, 610, 626, 635, 636, 653, 669, 675, 701, 732, 733, 759, 773, 817, 823, 843, 857, 864, 885, 886, 888, 938, 951, 962, 969, 986, 1013, 1023, 1053, 1063, 1071, 1601, 1602, 1647, 1653, 1668, 1672, 1686, 1693, 3249, 3260, 3302, 3309, 3311, 3311, 3332, 3343, 3467, 3468, 3474, 3476, 3550, 3552, 3565, 3567], "q = (1/2, 1/2, 1/2)": [95, 100, 118, 120, 123, 130, 133, 136, 144, 145, 152, 153, 161, 163, 166, 174, 182, 187, 188, 202, 202, 209, 210, 220, 221, 228, 232, 245, 250, 257, 261, 263, 271, 271, 274, 303, 316, 316, 324, 327, 340, 341, 346, 352, 359, 424, 444, 447, 451, 533, 549, 559, 566, 575, 581, 584, 593, 604, 610, 629, 631, 651, 662, 689, 691, 721, 727, 780, 786, 802, 807, 828, 842, 867, 870, 878, 886, 930, 939, 954, 967, 980, 1012, 1025, 1026, 1066, 1121, 1625, 1626, 1644, 1649, 1657, 1659, 1678, 1691, 3250, 3253, 3305, 3309, 3311, 3321, 3334, 3353, 3468, 3473, 3483, 3492, 3549, 3554, 3554, 3554], "q = (1, 0, 1/2)": [99, 109, 110, 116, 123, 123, 134, 136, 139, 153, 158, 160, 166, 167, 167, 167, 174, 182, 195, 197, 200, 203, 209, 214, 215, 231, 239, 241, 245, 254, 254, 255, 274, 289, 290, 300, 303, 320, 333, 336, 338, 339, 344, 350, 361, 425, 442, 444, 452, 536, 553, 555, 559, 563, 577, 584, 599, 606, 614, 633, 634, 643, 672, 689, 704, 707, 724, 778, 796, 796, 808, 829, 836, 854, 873, 893, 896, 927, 942, 957, 958, 977, 1015, 1025, 1026, 1065, 1119, 1623, 1627, 1646, 1647, 1657, 1662, 1678, 1688, 3250, 3254, 3304, 3307, 3315, 3319, 3338, 3349, 3465, 3482, 3483, 3486, 3545, 3551, 3556, 3556], "q = (0, 0, 1/2)": [109, 110, 117, 121, 123, 127, 130, 134, 136, 149, 155, 158, 161, 163, 174, 175, 175, 184, 191, 193, 202, 209, 210, 216, 218, 233, 235, 240, 241, 250, 250, 256, 271, 288, 297, 297, 303, 317, 331, 337, 339, 340, 348, 351, 357, 427, 441, 446, 449, 525, 556, 556, 561, 575, 582, 583, 593, 613, 620, 621, 645, 647, 660, 684, 693, 694, 750, 772, 787, 800, 809, 825, 858, 867, 868, 879, 879, 927, 937, 953, 971, 976, 1011, 1025, 1026, 1065, 1123, 1625, 1626, 1644, 1650, 1655, 1659, 1677, 1692, 3249, 3252, 3308, 3309, 3309, 3317, 3345, 3350, 3471, 3472, 3476, 3495, 3549, 3550, 3557, 3558]}, "dispersion_cm-1": {"(ζ, 0, 0)": {"ζ = 0": [0, 0, 0, 85, 112, 121, 132, 135, 141, 149, 156, 160, 163, 164, 173, 174, 188, "…", 3478, 3551, 3553, 3558, 3564], "ζ = 1/2*": [46, 56, 67, 92, 99, 114, 121, 133, 145, 148, 149, 159, 167, 168, 170, "…", 3478, 3546, 3554, 3557, 3571], "ζ = 1": [51, 59, 75, 91, 94, 110, 126, 133, 133, 146, 158, 163, 165, 174, 175, 178, "…", 3477, 3544, 3554, 3558, 3585]}, "(0, ζ, 0)": {"ζ = 0": [0, 0, 0, 85, 112, 119, 132, 135, 140, 149, 156, 162, 163, 163, 174, 174, 188, "…", 3478, 3548, 3551, 3564, 3592], "ζ = 1/2*": [35, 39, 54, 97, 99, 114, 121, 133, 136, 157, 158, 160, 164, 166, 173, "…", 3475, 3546, 3554, 3559, 3589], "ζ = 1": [51, 59, 75, 91, 94, 110, 126, 133, 133, 146, 158, 163, 165, 174, 175, 178, "…", 3477, 3544, 3554, 3558, 3585]}, "(0, 0, ζ)": {"ζ = 0": [0, 0, 0, 85, 112, 119, 132, 135, 144, 149, 156, 160, 163, 164, 173, 174, 188, "…", 3492, 3551, 3553, 3558, 3564], "ζ = 1/4*": [61, 64, 100, 104, 111, 126, 137, 142, 142, 148, 156, 160, 162, 165, 166, "…", 3494, 3549, 3552, 3557, 3561], "ζ = 1/2": [109, 110, 117, 121, 123, 127, 130, 134, 136, 149, 155, 158, 161, 163, 174, "…", 3495, 3549, 3550, 3557, 3558]}}, "density_of_states": {"bin_width_cm-1": 200, "percent_of_modes": [18, 23, 11, 11, 11, 5, 0, 0, 7, 0, 0, 0, 0, 0, 0, 0, 7, 7]}, "mean_frequency_cm-1": 982, "mean_frequency_by_element_cm-1": {"Fe": 204, "H": 1698, "P": 634, "O": 455}, "debye_temperature_of_the_mean_frequency_K": 1883, "widest_gap_cm-1": 1554, "branch_groups": [{"branches": 45, "range_cm-1": [0, 378], "kinetic_energy_percent": {"O": 70, "Fe": 19}}, {"branches": 1, "range_cm-1": [423, 433], "kinetic_energy_percent": {"O": 93}}, {"branches": 3, "range_cm-1": [441, 470], "kinetic_energy_percent": {"O": 89}}, {"branches": 28, "range_cm-1": [521, 904], "kinetic_energy_percent": {"H": 72, "O": 22}}, {"branches": 10, "range_cm-1": [926, 1123], "kinetic_energy_percent": {"O": 51, "P": 25, "H": 24}}, {"branches": 2, "range_cm-1": [1599, 1627], "kinetic_energy_percent": {"H": 94}}, {"branches": 6, "range_cm-1": [1642, 1695], "kinetic_energy_percent": {"H": 94}}, {"branches": 2, "range_cm-1": [3249, 3271], "kinetic_energy_percent": {"H": 94}}, {"branches": 6, "range_cm-1": [3301, 3385], "kinetic_energy_percent": {"H": 94}}, {"branches": 4, "range_cm-1": [3464, 3495], "kinetic_energy_percent": {"H": 96}}, {"branches": 4, "range_cm-1": [3544, 3592], "kinetic_energy_percent": {"H": 93}}], "zero_point_energy_meV_per_atom": 182.5, "vibrational_free_energy_meV_per_atom": {"50 K": 182, "100 K": 182, "200 K": 176, "298 K": 166, "600 K": 109, "1000 K": -9}, "vibrational_entropy_J_per_K_mol_atoms": {"50 K": 0.6, "100 K": 2.8, "200 K": 7.9, "298 K": 12.5, "600 K": 23.3, "1000 K": 33.0}, "isochoric_heat_capacity_J_per_K_mol_atoms": {"50 K": 1.6, "100 K": 5.1, "200 K": 9.8, "298 K": 12.9, "600 K": 17.7, "1000 K": 20.4}, "isochoric_specific_heat_at_298_K_J_per_g_K": 0.953, "mean_on_site_force_constant_N_per_m": {"Fe": 180, "H": 259, "P": 990, "O": 442}, "rms_displacement_along_one_axis_at_298_K_Å": {"Fe": 0.091, "H": 0.172, "P": 0.081, "O": 0.11}, "rms_displacement_along_one_axis_at_0_K_Å": {"Fe": 0.045, "H": 0.137, "P": 0.041, "O": 0.064}, "rms_displacement_by_axis_at_298_K_Å": {"Fe": {"a": 0.091, "b": 0.096, "c": 0.088}, "H": {"a": 0.181, "b": 0.178, "c": 0.157}, "P": {"a": 0.077, "b": 0.091, "c": 0.074}, "O": {"a": 0.113, "b": 0.113, "c": 0.104}}}, "ground_state": {"method": "r²SCAN+U+rVV10", "program": "dft", "energy_above_hull_meV_per_atom": 0, "magnetic_order": "ferrimagnetic", "kind_of_order_is_decided_in_this_method": false}, "notes_on_the_results": {"notes": ["The zone's boundary is listed only where a wave doubles the cell. The softest mode there has 42% of its kinetic energy on O, 41% on Fe and 15% on P, and moves the atoms mostly along a.", "The displacements are rough, since they rest on long waves that slide layers, chains or molecules past one another.", "The remaining notes are on the crystal's structure and ground state.", "The magnetic order is undecided, since the lowest states are too close to rank with confidence.", "In rougher runs, whose k-points may differ, another magnetic order lies only 1.8 meV per Fe above the one that is given, and has a gap in r²SCAN+U+rVV10 that is about 0.4 eV narrower."]}, "run_times": {"this_property": ["r²SCAN+U+rVV10 single point, 508 runs (spin-polarised): from 24 s (37 atoms, 72 k-points) to 4.4 min (74 atoms, 36 k-points) on 16 vCPUs, summing to 9.5 h.", "PBEsol+U single point, 2 runs (37 atoms, 36 k-points, spin-polarised): 53 to 56 s each on 4 vCPUs (Intel Xeon).", "PBEsol+U search for the lowest filling of the orbitals (37 atoms, 12 k-points, spin-polarised, light settings): 1.9 min on 4 vCPUs (Intel Xeon).", "PBEsol+U relaxation, 2 runs (37 atoms, spin-polarised): 26 s (36 k-points, 9 steps) and 46 s (144 k-points, 2 steps) on 16 vCPUs.", "PBEsol+U single point with band energies, 2 runs (37 atoms, 144 k-points, spin-polarised): 31 s (bands at 58 k-points) and 49 s (bands at 93 k-points) on 16 vCPUs (AMD EPYC).", "PBEsol+U DFPT permittivity and Born charges with their ground state (37 atoms, 36 k-points, spin-polarised): 3.4 min on 16 vCPUs (AMD EPYC).", "phonopy, phonon spectrum and thermal properties from given force constants (37 atoms): 19 s on 4 vCPUs (AMD EPYC).", "phonopy, phonon density of states from given force constants (37 atoms): 8 s on 4 vCPUs (AMD EPYC).", "phonopy, phonon dispersion from given force constants (37 atoms): 2 s on 4 vCPUs (AMD EPYC).", "Together these used 154 vCPU-hours."]}}